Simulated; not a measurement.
{"formula": "NiPt2Zn", "space_group": "I4/mmm", "property": "relaxed structure and formation energy", "method": {"name": "r²SCAN", "program": "our DFT code", "known_error": "On magnetic metals in our tests, it missed measured formation enthalpies by 0.08 eV per atom and volumes by 2% on average. Its competing phases and elements may have used any of our builds. Put on one zero, their energies agreed within 0.13 meV per atom in nine of ten, but about one magnetic run in fifty ended in another state."}, "notes": ["A learned potential took the relaxation's first steps, and DFT finished it. No distortion of lower symmetry was looked for, except any that an order of spins or orbitals brings, so the crystal may be unstable against one.", "The values with spin–orbit coupling rest on a further run, with no atom moved and the spins started along c. All the others leave it out. In our tests on six compounds, our DFT code and VASP differed by 0.01 eV per atom on average in the coupling's effect on the formation energy.", "The hull is built from a list of measured and predicted phases of these elements, in the same method. Most of those were relaxed by a learned potential and then loosely by DFT, which in a few left the potential's cell as it was.", "In our tests the cohesive energies of 22 transition metals missed by 0.4 eV per atom on average, and a compound carries its elements' errors in proportion.", "The states at the Fermi level are averaged over about 0.1 eV.", "The formation energy is relative to ferromagnetic fcc Ni, fcc Pt and hcp Zn.", "r²SCAN can give a metal moments that are too large, or that the real one lacks, and can choose the wrong order."], "values": {"formation_energy_eV_per_atom": -0.376, "energy_above_hull_meV_per_atom": 6, "cohesive_energy_eV_per_atom": 4.75, "band_gap_eV": 0.0, "states_at_fermi_level_per_eV_per_atom": 0.62, "unenhanced_sommerfeld_coefficient_mJ_per_K2_per_mol_of_atoms": 1.47, "density_g_per_cm3": 15.62, "volume_Å3_per_atom": 13.67, "magnetic_order": "ferromagnetic", "kind_of_order_is_decided_in_this_method": true, "net_moment_μB_per_formula_unit": 1.37, "formation_energy_with_spin_orbit_eV_per_atom": -0.355, "band_gap_with_spin_orbit_eV": 0.0, "states_at_fermi_level_with_spin_orbit_per_eV_per_atom": 0.64, "dimensions_of_bonding": 3, "is_polar": false, "nearest_neighbours_Å": {"Ni–Pt": 2.64, "Pt–Zn": 2.64}, "neighbours": {"Ni": "8 Pt at 2.64 Å and 4 Zn at 2.78 Å [cuboctahedron]", "Pt": "4 Ni at 2.64 Å, 4 Zn at 2.64 Å and 4 Pt at 2.78 Å [cuboctahedron]", "Zn": "8 Pt at 2.64 Å and 4 Ni at 2.78 Å [cuboctahedron]"}, "shortest_distances_of_other_pairs_Å": {"Ni–Ni": 3.93, "Zn–Zn": 3.93}, "lowest_mixture_of_other_formulas": [{"formula": "NiPt", "space_group": "P4/mmm", "share_of_atoms": 0.5, "formation_energy_eV_per_atom": -0.132, "structure_is_from": "the Materials Project"}, {"formula": "PtZn", "space_group": "P4/mmm", "share_of_atoms": 0.5, "formation_energy_eV_per_atom": -0.632, "structure_is_from": "the Materials Project"}], "energy_above_that_mixture_meV_per_atom": 6}, "structure": {"cell": {"a": 3.928, "c": 7.084}, "sites": [["Ni", "2a", 0, 0, 0], ["Pt", "4d", 0, 0.5, 0.25], ["Zn", "2b", 0, 0, 0.5]], "relaxed_in": "r²SCAN", "before_relaxation": {"source": "a calculated one from the Alexandria database", "space_group": "I4/mmm", "cell": {"a": 3.961, "c": 7.17}, "sites": [["Ni", "2a", 0, 0, 0], ["Pt", "4d", 0, 0.5, 0.25], ["Zn", "2b", 0, 0, 0.5]]}}, "notes_on_the_results": {"notes": ["Another structure of this formula, one from Alexandria in space group Cmmm, is level with the crystal, and has nearly the same volume."]}, "run_times": {"relaxation_and_ground_state": ["The learned potential PET-OMat, first guess at the structure, which DFT may not use (4 atoms): 12 s on 4 vCPUs (AMD EPYC).", "Our DFT code, r²SCAN single point, 12 runs: from 7 s (4 atoms, 600 k-points, light settings) to 24 s (8 atoms, 300 k-points, spin-polarised, light settings) on 4 vCPUs, summing to 2.7 min.", "Our DFT code, r²SCAN single point, 3 runs (spin-polarised): from 12 s (16 atoms, 216 k-points, light settings) to 20 s (8 atoms, 1,944 k-points) on 16 vCPUs (AMD EPYC), summing to 45 s.", "Our DFT code, r²SCAN relaxation (4 atoms, 800 k-points, spin-polarised, 5 steps): 27 s on 4 vCPUs (Intel Xeon).", "Our DFT code, r²SCAN relaxation, 2 runs (spin-polarised): 12 s (8 atoms, 384 k-points, 4 steps) and 15 s (4 atoms, 3,888 k-points, 5 steps) on 16 vCPUs.", "Our DFT code, r²SCAN single point with band energies (4 atoms, 3,888 k-points, bands at 336 k-points, spin-polarised): 22 s on 16 vCPUs (Intel Xeon).", "Our DFT code, r²SCAN single point with density of states (4 atoms, 15×15×15 k-mesh, spin-polarised): 18 s on 16 vCPUs (Intel Xeon).", "Our DFT code, r²SCAN+SOC single point with density of states (4 atoms, 15×15×15 k-mesh): 17 s on 16 vCPUs (AMD EPYC).", "Together these used 48 vCPU-minutes."]}}